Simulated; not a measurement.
{"material": "Pmmn TaNi₃(100) on Fm-3m Cu(111)", "family": "joints between two conductors", "design": {"substrate": "Cu", "film": "TaNi3", "fit": 1}, "method": "One abrupt interface between two stoichiometric slabs in vacuum, at 0 K, with the film strained to the substrate. Indices are on the axes of each space group's standard setting. Each crystal was relaxed beforehand in r²SCAN+rVV10 in VASP. The learned potential PET-MAD ranked its faces and endings, and with D3 chose the arrangement, and but for magnetic metals and some other magnets set the film's thinning and inner displacements and each slab's far face, which DFT holds as they are. r²SCAN+rVV10 in our DFT code (PAW, 480 eV, dipole correction) relaxed up to 6 Å on each side of the interface, and the same atoms of each slab alone, for up to three pairs of endings. The values are those of the pair with the highest work of separation less the cost of its two cuts, which is the potential's less what the bare slabs gain in DFT.", "check_against_measurements": {"summary": "The works were compared with published values for 30 pairs. The 6 pairs of solid elements, whose values rest on estimated surface energies, were 0.27 J/m² off (root mean square), but the 24 of a metal on a carbide, nitride or boride, mostly measured as liquid drops and then raised by 28% (the median by which the solid metals' calculated surface energies exceed their liquids' measured surface tensions), were 1.3 J/m² too high on average, and their differences hardly beat predicting none (1.15 against 1.26 J/m²). The work functions of 41 faces, nearly all of elements, were 0.31 eV off, and 0.11 eV too low on average. Works between other compounds, and the distance, are unchecked. About a fifth of the library was added after this comparison: most of its magnets, ordered alloys and semimetals, every crystal of over 24 atoms, and those with Pr, Nd or a noble gas.", "properties": {"work of separation": {"bar": "missed, with an error in a change of 1.18 J/m², against a bar of 0.45 and 1.44 for predicting no change", "least_change_taken_as_resolved": "1.45 J/m²"}, "contact potential": {"bar": "missed, with an error in a change of 0.41 eV, against a bar of 0.30 and 0.82 for predicting no change", "least_change_taken_as_resolved": "0.45 eV"}}}, "warnings": ["Nothing tests how far the two crystals would react in time, or whether this interface could be grown. Other faces, endings or oxygen contents can give very different values."], "substrate": {"formula": "Cu", "space_group": "Fm-3m", "lattice_lengths_A": [3.569, 3.569, 3.569], "face": "(111)", "cells_in_the_ending": 1, "outer_planes_before_relaxing": "Cu, Cu at 2.1 Å", "bare_work_function_eV": 5.0}, "film": {"formula": "TaNi3", "space_group": "Pmmn", "lattice_lengths_A": [4.198, 5.043, 4.493], "face": "(100)", "cells_in_the_ending": 1, "outer_planes_before_relaxing": "TaNi₃, TaNi₃ at 2.1 Å", "on_the_relaxed_bare_face": "each element's outermost atom lies at a depth of 0.0 Å for Ni and 0.1 Å for Ta", "note": "The lattice lengths are the unstrained crystal's, and the bare levels the strained film's.", "bare_work_function_eV": 5.02}, "fit": "1 cell of TaNi₃(100) on 4 of Cu(111), with [001] along [1-21], in 22.1 Å² and 48 atoms; the film is strained by +0.1% and −2.7% in the plane and +1.1% along its normal", "values": {"work_of_separation_J_per_m2": 4.35, "shortest_distance_across_A": 2.5, "contact_potential_eV": 0.02}, "standard_errors": {}, "definitions": {"work_of_separation_J_per_m2": "The energy to part the interface into two relaxed slabs, with the film still strained.", "shortest_distance_across_A": "The shortest distance between an atom of the substrate and one of the film.", "contact_potential_eV": "The film's work function less the substrate's, on the bare faces that join."}, "search": ["the learned potential PET-MAD, with D3's dispersion, relaxed 32 placings, and has a work of separation of 4.67 J/m² for this one", "TaNi₃ ends, before relaxing and in one cell of its face, in TaNi₃, TaNi₃ at 2.1 Å"], "other_endings": [], "bonding": "shortest distance across 2.50 Å (Ni–Cu, the film's atom first); contacts within 1.17 times their covalent radii and 0.7 Å of both atoms' shortest: Ni–Cu 40.8 per nm² at 2.50–2.56 Å, Ta–Cu 13.6 per nm² at 2.65–2.68 Å", "structure": {"cell_A": [[0.0, 4.372, 0.0], [-5.048, 0.0, 0.0], [0.0, 0.0, 35.84]], "symbols": "Cu Cu Cu Cu Cu Cu Cu Cu Cu Cu Cu Cu Cu Cu Cu Cu Cu Cu Cu Cu Cu Cu Cu Cu Ta Ni Ni Ni Ta Ni Ni Ni Ta Ni Ni Ni Ta Ni Ni Ni Ta Ni Ni Ni Ta Ni Ni Ni", "substrate_atoms": 24, "positions_from_the_learned_potential_A": [[-1.26, 0.72, 6.51], [-2.52, 1.45, 8.54], [-2.52, 0.0, 10.57], [-1.26, 0.74, 12.61], [-2.53, 1.47, 14.65], [-2.54, 0.01, 16.68], [-2.52, 2.91, 6.51], [-3.79, 3.64, 8.54], [-3.78, 2.19, 10.57], [-2.51, 2.92, 12.6], [-3.78, 3.65, 14.62], [-3.79, 2.2, 16.71], [-3.79, 0.72, 6.51], [-0.0, 1.45, 8.54], [-5.04, 0.0, 10.57], [-3.78, 0.74, 12.61], [-5.04, 1.47, 14.65], [-5.03, 0.01, 16.68], [-5.05, 2.91, 6.51], [-1.26, 3.64, 8.54], [-1.26, 2.19, 10.57], [-5.05, 2.92, 12.6], [-1.26, 3.67, 14.64], [-1.26, 2.21, 16.67], [-3.78, 3.7, 29.27], [-1.26, 3.64, 29.33], [-0.04, 1.48, 29.33], [-2.47, 1.48, 29.33], [-1.26, 0.68, 27.24], [-3.78, 0.78, 27.25], [-5.03, 2.91, 27.24], [-2.53, 2.91, 27.24], [-3.78, 3.71, 25.12], [-1.26, 3.6, 25.12], [-5.04, 1.49, 25.13], [-2.51, 1.49, 25.13], [-1.26, 0.69, 23.02], [-3.78, 0.8, 23.01], [-5.04, 2.91, 23.01], [-2.52, 2.91, 23.01], [-3.78, 3.72, 20.88], [-1.26, 3.6, 20.9], [-5.03, 1.51, 20.9], [-2.53, 1.51, 20.9], [-1.26, 0.73, 18.89], [-3.78, 0.77, 18.77], [-5.02, 2.93, 18.76], [-2.54, 2.93, 18.76]], "relaxed_positions_A": [[-1.26, 0.72, 6.51], [-2.52, 1.45, 8.54], [-2.52, 0.0, 10.57], [-1.26, 0.75, 12.62], [-2.52, 1.46, 14.68], [-2.54, 0.01, 16.72], [-2.52, 2.91, 6.51], [-3.79, 3.64, 8.54], [-3.78, 2.19, 10.57], [-2.51, 2.92, 12.62], [-3.78, 3.64, 14.65], [-3.78, 2.21, 16.74], [-3.79, 0.72, 6.51], [-0.0, 1.45, 8.54], [-5.04, 0.0, 10.57], [-3.78, 0.74, 12.62], [-5.04, 1.46, 14.68], [-5.02, 0.01, 16.72], [-5.05, 2.91, 6.51], [-1.26, 3.64, 8.54], [-1.26, 2.19, 10.57], [-5.05, 2.92, 12.62], [-1.26, 3.67, 14.67], [-1.26, 2.22, 16.71], [-3.78, 3.71, 29.33], [-1.26, 3.64, 29.39], [-0.04, 1.48, 29.39], [-2.48, 1.48, 29.39], [-1.26, 0.69, 27.31], [-3.78, 0.78, 27.31], [-5.03, 2.91, 27.3], [-2.53, 2.91, 27.3], [-3.78, 3.71, 25.18], [-1.26, 3.6, 25.18], [-5.05, 1.5, 25.19], [-2.52, 1.5, 25.19], [-1.26, 0.68, 23.06], [-3.78, 0.8, 23.06], [-5.04, 2.9, 23.06], [-2.52, 2.9, 23.06], [-3.78, 3.72, 20.93], [-1.26, 3.59, 20.93], [-5.04, 1.5, 20.95], [-2.53, 1.5, 20.95], [-1.26, 0.73, 18.93], [-3.78, 0.77, 18.82], [-5.01, 2.93, 18.79], [-2.55, 2.93, 18.79]], "largest_force_eV_per_A": 0.011}, "run_times": ["structure search with the learned potential PET-MAD and D3 (48 atoms): 93 s on 16 vCPUs (AMD EPYC).", "r²SCAN+rVV10 relaxation of a slab in our DFT code, 3 runs (24 to 48 atoms): 20 to 131 s each on 16 vCPUs (AMD EPYC, Intel Xeon).", "r²SCAN+rVV10 single point of a slab in our DFT code, 3 runs (24 to 48 atoms): 20 to 101 s each on 16 vCPUs (AMD EPYC)."]}